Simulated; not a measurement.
{"formula": "PtS", "space_group": "P4_2/mmc", "property": "phonon-limited carrier mobility", "of": {"carriers": "holes"}, "method": {"name": "Iterated Boltzmann equation with all phonons and electron–phonon matrix elements in PBEsol at the structure given, dipoles and quadrupoles included, on bands that our own script fitted to HSE06's, with spin–orbit coupling in the bands but not in the permittivities", "program": "ABINIT 10.8.3, and our DFT code for HSE06's bands", "known_error": "It leaves out defects, dopants and two-phonon scattering, and in our tests on ten mobilities it gave 0.7 to 3.2 times the measured value, and typically 1.7 times."}, "notes": ["The conductivity mass is the harmonic mean over three axes.", "Values without an axis are means over directions."], "caution": "Some of these results are doubtful; see the notes after them.", "values": {"drift_mobility_300K_cm2_per_V_s": 400, "drift_mobility_by_axis_300K_cm2_per_V_s": {"a": 440, "c": 300}, "weighted_mobility_300K_cm2_per_V_s": 250, "diffusion_coefficient_300K_cm2_per_s": 10, "momentum_relaxation_time_300K_fs": 140, "acoustic_branches_share_of_resistance_to_nearest_5_percent": null, "conductivity_mass_300K_in_electron_masses": 0.6, "conductivity_mass_by_axis_300K_in_electron_masses": {"a": 0.43, "c": 3.4}, "density_of_states_mass_of_all_valleys_300K_in_electron_masses": 0.75, "effective_density_of_states_300K_1e19_per_cm3": 1.6, "modelled_seebeck_coefficient_at_1e18_per_cm3_300K_microvolt_per_K": 440, "modelled_highest_power_factor_300K_microwatt_per_cm_K2": 44, "electronic_permittivity": 11.2, "static_permittivity": 12.2, "highest_phonon_energy_meV": 57}, "structure": {"cell": {"a": 3.495, "c": 6.112}, "sites": [["Pt", "2c", 0, 0.5, 0], ["S", "2e", 0, 0, 0.25]], "relaxed_in": "r²SCAN", "starting_structure": "a measured one from the Crystallography Open Database"}, "ground_state": {"method": "r²SCAN", "program": "our DFT code", "energy_above_hull_meV_per_atom": 0, "magnetic_order": "none"}, "notes_on_the_results": {"notes": ["Along at least one direction, the mobility isn't converged.", "The holes lie in one valley at M. The band's next maximum is 0.40 eV further from the gap, in four valleys near k = (0.06, 0.06, 0.5) in the cell's reciprocal vectors. The valleys' places and number are PBEsol's.", "The acoustic phonons (the three lowest branches) cause about 10% of the resistance, as found by a run with them alone.", "The permittivities are PBEsol's, with its gap widened by 1.37 eV, as much as HSE06 widens it between PBEsol's edges. 1/ε∞ − 1/ε₀, together with the polar phonons' energy, sets how strongly those of long wavelength scatter. At shorter wavelengths the scattering keeps more of PBEsol's own screening.", "The Seebeck coefficient and the power factor are from a model with these carriers alone, in which the conductivity is a power of the energy, fitted to the Boltzmann equation's solution. The power factor is the highest within the doping that the model covers, at about 3 × 10¹⁹ per cm³. The model leaves out scattering by dopants, screening by their carriers, and phonon drag. In our tests on 19 samples of seven crystals, within the doping that it covers, it gave 0.3 to 1.4 times the measured Seebeck coefficients, and typically 0.8 times. It gave 1.2 to 6 times four measured power factors. With a third as many wavevectors the power factor is 14% higher. On that mesh the mobility changes the other way, so the difference comes from the model's fitted exponent or the density-of-states mass.", "With PBEsol's own bands (conductivity mass 0.58 mₑ) and electronic permittivity (15.7), the mobility would be about 1.6 times as high. With a third as many wavevectors for the carriers, the mobility is 2% lower. That is for the mean. The coarser mesh gives 390 in every direction, so the mobility isn't converged along c. That coarser mesh, or one like it, gave the acoustic phonons' share and the values on PBEsol's own bands, which may be far off, so the share isn't among the values.", "The remaining notes are on the crystal's structure and ground state.", "Learned potentials relaxed some other structures of this formula and put them higher, and DFT didn't calculate them, so one may still be lower.", "At its size, the gap in r²SCAN is typically 20 to 40% too narrow, by our tests, and can be under half the real one."]}, "run_times": {"this_property": ["ABINIT, PBEsol search for band valleys with its ground state (4 atoms, bands with spin–orbit coupling): 4.0 min on 32 vCPUs (AMD EPYC).", "ABINIT, PBEsol DFPT electron–phonon coupling with its ground state and iterative Boltzmann mobilities (4 atoms, 75-point q-mesh, k-meshes up to 60×60×16 near the band edge, bands with spin–orbit coupling): 48 min on 60 vCPUs (AMD EPYC)."]}}